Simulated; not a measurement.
{"formula": "C18H10Cl8CuF4N2S2", "space_group": "P-1", "property": "refractive index and optical absorption", "method": {"name": "r²SCAN+rVV10 by independent particles, moved to HSE06's gap, without excitons, local fields, phonons or spin–orbit coupling", "program": "dft", "known_error": "We have no test on magnets, and in our tests on 54 other crystals with direct gaps over 1.2 eV, it missed the refractive index measured below the gap by 3% on average."}, "notes": ["In a magnet one shift for all transitions is crude, and those within an ion's own shell, which colour many such crystals, are missing. Local fields would lower the index and the absorption most for light polarised perpendicular to its chains.", "The onsets share the error of HSE06's gap. In our tests on 44 magnetic insulators of 3d metals, HSE06 missed the measured gap, mostly an edge of absorption, by 0.7 eV on average, and was usually too wide.", "Coordinates of k are in the reciprocal axes of the conventional cell.", "The remaining notes are on the crystal's structure and ground state.", "r²SCAN binds monovalent Cu in halides too weakly against divalent Cu and the metal, by 0.3 to 0.5 eV for each Cu atom in our tests against measurement. So it makes the real CuCl, CuBr and CuI unstable, and halides with less Cu too stable.", "Without a U, the gap in r²SCAN+rVV10 of a compound with moments on an open d shell can be several times too narrow.", "r²SCAN+rVV10 can choose the wrong magnetic order, or give one to a crystal that really has none."], "caution": "The crystal's structure or ground state is in some doubt; see the notes after the results.", "structure": {"cell": {"a": 7.287, "b": 8.85, "c": 10.854, "alpha": 101.07, "beta": 107.68, "gamma": 102.72}, "sites": [["N", "2i", 0.0659, 0.7957, 0.9539], ["H", "2i", 0.1622, 0.5871, 0.2374], ["H", "2i", 0.1344, 0.9474, 0.6443], ["H", "2i", 0.1859, 0.3965, 0.86], ["H", "2i", 0.3672, 0.8992, 0.0727], ["H", "2i", 0.4589, 0.6477, 0.0202], ["Cu", "1a", 0, 0, 0], ["C", "2i", 0.0412, 0.4823, 0.1684], ["C", "2i", 0.0795, 0.3363, 0.1317], ["C", "2i", 0.1536, 0.5098, 0.8861], ["C", "2i", 0.2043, 0.8739, 0.5925], ["C", "2i", 0.2547, 0.788, 1.0064], ["C", "2i", 0.3041, 0.647, 0.9756], ["C", "2i", 0.3603, 0.3491, 0.4546], ["C", "2i", 0.4112, 0.4205, 0.3609], ["C", "2i", 0.4476, 0.4272, 0.5912], ["S", "2i", 0.3236, 0.3117, 0.1894], ["Cl", "2i", 0.089, 0.8422, 0.4169], ["Cl", "2i", 0.166, 0.1001, 0.8736], ["Cl", "2i", 0.1654, 0.6882, 0.6344], ["Cl", "2i", 0.4643, 0.9772, 0.6491], ["F", "2i", 0.228, 0.2034, 0.4139], ["F", "2i", 0.3933, 0.3546, 0.6768]], "relaxed_in": "r²SCAN+rVV10", "starting_structure": "a measured one from the Crystallography Open Database"}, "values": {"refractive_index_at_long_wavelengths": 1.77, "electronic_permittivity": 3.13, "refractive_index_at_589_nm": 1.81, "refractive_index_at_589_nm_by_polarisation": {"at 35° from c": 1.74, "at 17° from b": 1.78, "at 59° from a": 1.9}, "birefringence_at_long_wavelengths": 0.147, "birefringence_at_589_nm": 0.159, "abbe_number": 27, "onset_of_direct_absorption_at_1_per_μm_eV": 4.11, "onset_above_band_gap_eV": 0.86, "onset_of_direct_absorption_at_10_per_μm_eV": 4.77, "direct_absorption_at_589_nm_per_μm": 0, "efficiency_of_an_ideal_solar_cell_0.5_μm_thick_by_direct_absorption_percent": 0.3}, "ground_state": {"method": "r²SCAN+rVV10", "program": "dft", "energy_above_hull_meV_per_atom": 282, "magnetic_order": "ferromagnetic", "kind_of_order_is_decided_in_this_method": false}, "notes_on_the_results": {"notes": ["Every transition is moved up by 1.46 eV, which makes the least direct gap 3.50 eV, as in HSE06. The band gap in HSE06 is 3.24 eV, and without a phonon or the flip of a spin nothing is absorbed between the two.", "The transition across r²SCAN+rVV10's least direct gap, at the zone-boundary point k = (0, 0.5, −0.5), is forbidden or nearly so: its Kane energy 2|p|²/m is under 0.01 eV. The first transition at that point whose mean Kane energy is 1 eV or more lies 1.76 eV higher.", "Direct absorption that is under 1 per μm, but can still matter in a thick piece, begins at the least direct gap of 3.50 eV.", "Some polarisation reaches 1 per μm at 3.89 eV, and each has done so by 4.72 eV. But they don't all reach it at once until 5.03 eV.", "Up to 11 eV, the mean ε₂, smoothed, has 5 peaks, of which the lowest in energy and the most prominent are 0.21 at 4.2 eV, 2.2 at 5.3 eV, 3.2 at 6.7 eV and 2.4 at 7.5 eV.", "The remaining notes are on the crystal's structure and ground state.", "Its volume ends 6% smaller than in the measured structure from which it began. The calculation leaves out thermal and zero-point expansion.", "The magnetic order is undecided, since the lowest states are too close to rank with confidence. The spins lie 7.3 Å or more apart and hardly couple, so they would be paramagnetic at all but the lowest temperatures.", "The gap depends on the order: in r²SCAN+rVV10 and on the same k-points, another state, with opposed spins and no net moment, has a gap that is 0.08 eV wider."]}, "run_times": {"this_property": ["HSE06 single point with band energies (45 atoms, 12 k-points, bands at 6 k-points, spin-polarised): 52 s on 32 vCPUs (AMD EPYC).", "r²SCAN+rVV10 single point with independent-particle optics, 2 runs (45 atoms, 72 k-points, spin-polarised): 2.2 min (1 k-point for the optics, 64 empty bands) and 44 min (134 empty bands) on 16 vCPUs (AMD EPYC).", "Together these used 13 vCPU-hours."]}}